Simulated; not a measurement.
{"formula": "CdMnInCl5", "space_group": "C2/c", "property": "band gap", "method": {"name": "HSE06, without phonons or spin–orbit coupling", "program": "dft", "known_error": "We have no test on such magnets, and in our tests on 44 magnetic insulators of 3d metals HSE06 missed the measured gap by 0.7 eV on average."}, "notes": ["Whether the gap is direct is judged in the zone of the magnetic cell, which is twice as large as the crystal's primitive cell and folds its bands.", "Excitations within a partly filled d shell can absorb light far below this gap.", "HSE06 with spin–orbit coupling isn't set up here for magnets.", "Spin–orbit coupling, which is left out, may change this gap.", "The remaining notes are on the crystal's structure and ground state.", "r²SCAN+U+rVV10 can choose the wrong magnetic order, or give one to a crystal that really has none."], "structure": {"cell": {"a": 8.634, "b": 11.741, "c": 9.284, "beta": 111.14}, "sites": [["Cd", "4a", 0, 0, 0], ["Mn", "4e", 0, 0.3196, 0.25], ["In", "4e", 0, 0.6574, 0.25], ["Cl", "4e", 0, 0.9138, 0.25], ["Cl", "8f", 0.1228, 0.2039, 0.1114], ["Cl", "8f", 0.19, 0.4279, 0.4544]], "relaxed_in": "r²SCAN+U+rVV10 (U = 1.7 eV on Mn)", "starting_structure": "a calculated one from the Alexandria database"}, "values": {"band_gap_eV": 3.83, "gap_type": "indirect, but nearly direct", "least_direct_gap_eV": 3.85, "band_gap_with_spin_orbit_eV": null, "sizes_of_the_largest_moments_within_atomic_spheres_μB": {"Mn": 4.35}}, "ground_state": {"method": "r²SCAN+U+rVV10", "program": "dft", "energy_above_hull_meV_per_atom": 62, "band_gap_eV": 3.22, "magnetic_order": "antiferromagnetic"}, "run_times": {"this_property": ["HSE06 single point with band energies (32 atoms, 8 k-points, bands at 5 k-points, spin-polarised): 30 s on 32 vCPUs (AMD EPYC)."]}}